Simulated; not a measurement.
{"formula": "C6H6NO6PZn", "space_group": "P2_1/m", "property": "Bader charges", "method": {"name": "r²SCAN+rVV10, with Bader's analysis of the density", "program": "our DFT code", "known_error": "In our tests on over 100 crystals, our DFT code's and VASP's mean charges of an element differed by 0.01 e in the median, and by about 0.3 e at most, in perchlorates, where our DFT code's match a calculation with all the electrons."}, "notes": ["Sites are numbered by element in the order of the structure's list, and are given only where an element's atoms differ by 0.05 e or more.", "A Bader charge is not an oxidation state: in a salt it's usually smaller, and in an alloy it also counts how the atoms share the space.", "Our own script averages the atoms' charges, and gives any maximum of the density on a bond between two like atoms of a non-metal or metalloid to those atoms.", "The remaining notes are on the crystal's structure and ground state.", "The gap in r²SCAN+rVV10 is typically 20 to 30% too narrow, by our tests."], "structure": {"cell": {"a": 8.007, "b": 6.48, "c": 8.986, "beta": 114.75}, "sites": [["N", "2e", 0.0301, 0.25, 0.2396], ["H", "2e", 0.2091, 0.25, 0.6521], ["H", "2e", 0.4818, 0.25, 0.3302], ["H", "2e", 0.8073, 0.25, 0.7308], ["H", "2e", 0.9073, 0.25, 0.4002], ["H", "4f", 0.479, 0.6334, 0.8977], ["Zn", "2e", 0.7839, 0.25, 0.0281], ["C", "2e", 0.0386, 0.25, 0.3918], ["C", "2e", 0.1853, 0.25, 0.2167], ["C", "2e", 0.204, 0.25, 0.5296], ["C", "2e", 0.357, 0.25, 0.3495], ["C", "2e", 0.3661, 0.25, 0.5071], ["C", "2e", 0.5454, 0.25, 0.6537], ["P", "2e", 0.1629, 0.25, 0.0048], ["O", "2e", 0.5488, 0.25, 0.7916], ["O", "2e", 0.605, 0.25, 0.1455], ["O", "2e", 0.6911, 0.25, 0.6224], ["O", "2e", 0.9548, 0.25, 0.9022], ["O", "4f", 0.2613, 0.0588, 0.9853]], "relaxed_in": "r²SCAN+rVV10", "starting_structure": "a measured one from the Crystallography Open Database"}, "values": {"mean_charges_e": {"N": -1.32, "H": 0.38, "Zn": 1.43, "C": 0.36, "P": 3.7, "O": -1.38}, "charges_of_unlike_sites_e": {"H1": 0.12, "H2": 0.13, "H3": 0.67, "H4": 0.11, "H5": 0.62, "C1": 0.53, "C2": -0.02, "C3": -0.01, "C4": -0.02, "C5": -0.01, "C6": 1.69, "O1": -1.23, "O2": -1.22, "O3": -1.24, "O4": -1.53, "O5": -1.52}, "mean_basin_volumes_Å3": {"N": 13.4, "H": 4.2, "Zn": 8.7, "C": 9.8, "P": 3.4, "O": 16.3}}, "ground_state": {"method": "r²SCAN+rVV10", "program": "our DFT code", "energy_above_hull_meV_per_atom": 183, "magnetic_order": "none"}, "run_times": {"this_property": ["Our DFT code, r²SCAN+rVV10 single point with Bader charges (42 atoms, 100 k-points): 29 s on 16 vCPUs (AMD EPYC)."]}}